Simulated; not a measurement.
{"formula": "La2NiZn7", "space_group": "P-4m2", "property": "orbital make-up of the electronic states", "method": {"name": "r²SCAN, with Löwdin's projections of the states", "program": "our DFT code", "known_error": "In our tests on 61 crystals, our DFT code and VASP agreed within 0.05 eV on a centre and 1 point on a share nine times in ten, but another choice of orbitals often changes a share by 10 to 60% of itself, and typically moves a centre by 0.1 eV, or by 0.3 for an early metal's d and 0.7 for a metal's p."}, "notes": ["Our DFT code projects the states on free atoms' orbitals, made orthogonal by Löwdin's method, and our own script averages over energy, so counts and shares are approximate.", "A shell's centre is the mean energy of the middle 80% of its filled states, over all its element's atoms, and its marks are the means around their 10% and 90% points. Its count includes its share of the bonds, so a formally empty shell has one too.", "In our tests against measurement (in arXiv:1505.05245 and arXiv:2007.11150), r²SCAN put the d states of Zn and Cd 1.6 to 3.2 eV too high.", "Energies are from the Fermi level, and states are counted down to −12 eV, or −17 for La 5d and Zn 3d. A shell may have gaps between its marks, so its centre is a mean and needn't be a level. Weight in a distant band can pull a mark far out, and the centre too.", "Densities of states are of both spins, and are converged to about 5%, except beside narrow peaks and in dips. Those at the Fermi level are averaged over about 0.1 eV, so beside a steep edge they take in its tail.", "The d shell of La is wide enough to take in part of the neighbours' states, so its weight in the filled states and at the Fermi level can be too high.", "The f shell of La is empty in the free atom, so its count is mixed in from other states, and its weight in the filled states and at the Fermi level depends much on the projection."], "caution": "Some of these results are doubtful; see the notes after them.", "values": {"filled_shells": {"La 5d": {"electrons_per_atom": 2.8, "centre_eV": -2.0, "lower_mark_eV": -6.0, "upper_mark_eV": -0.2}, "La 4f": {"electrons_per_atom": 0.2, "centre_eV": -1.41, "lower_mark_eV": -4.8, "upper_mark_eV": -0.2}, "Ni 3d": {"electrons_per_atom": 9.0, "centre_eV": -1.52, "lower_mark_eV": -2.3, "upper_mark_eV": -0.8}, "Zn 3d": {"electrons_per_atom": 10.0, "centre_eV": -7.33, "lower_mark_eV": -7.8, "upper_mark_eV": -6.8}}, "states_at_the_fermi_level_per_eV_per_atom": 0.67, "mean_states_per_eV_per_atom_in_ranges_from_the_fermi_level": {"−1.5 to 0 eV": 0.71, "−0.3 to 0 eV": 0.7, "0 to 0.3 eV": 0.62, "0 to 1.5 eV": 0.46}, "shares_at_the_fermi_level_percent": {"La 5d": 46, "Ni 3d": 10, "La 4f": 3, "Zn 3d": 1, "the rest": 40}, "states_at_the_fermi_level_per_eV_per_atom_of_its_element": {"La 5d": 1.52, "La 4f": 0.11, "Ni 3d": 0.66, "Zn 3d": 0.012}}, "structure": {"cell": {"a": 4.365, "c": 9.859}, "sites": [["La", "2g", 0, 0.5, 0.2386], ["Ni", "1a", 0, 0, 0], ["Zn", "1b", 0.5, 0.5, 0], ["Zn", "1c", 0.5, 0.5, 0.5], ["Zn", "1d", 0, 0, 0.5], ["Zn", "2g", 0, 0.5, 0.6311], ["Zn", "2g", 0, 0.5, 0.8831]], "relaxed_in": "r²SCAN", "starting_structure": "a calculated one from the Alexandria database"}, "ground_state": {"method": "r²SCAN", "program": "our DFT code", "energy_above_hull_meV_per_atom": 50, "magnetic_order": "none"}, "notes_on_the_results": {"notes": ["Within 1.5 eV of the Fermi level the density of states, per eV and atom and averaged over about 0.1 eV, is highest (1.00) at the lower end of that range. Within 1.5 eV of the Fermi level it is lowest (0.28) at the upper end of that range.", "The rest of the states lies in shells that aren't named, such as most elements' outer s, or in no orbital, as between the atoms. At the Fermi level it is so large that the named shells are a poor description. Most metals' empty p shells aren't projected on, so their neighbours' counts and shares take in part of that weight."]}, "run_times": {"this_property": ["Our DFT code, r²SCAN single point with density of states (10 atoms, 256 k-points, 1,575-point k-mesh for the density of states): 32 s on 16 vCPUs (AMD EPYC)."]}}